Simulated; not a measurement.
{"step": "CH3C(O)CHC(CH2)O* → CH2C(O)CHC(CH2)O* + H*", "face": "RuAl(110)", "about": "Part of a network of reactions for the thermal atomic layer deposition of RuAl on itself. The slab was cut from the crystal at rev-vdW-DF2's lattice (a = 2.993 Å), and is 6.3 Å thick, with its lowest 50% of atoms held and Al and Ru outermost. In rev-vdW-DF2 its surface energy is 42% above that of the lowest face that was tried, (100), at chemical potentials midway between those of the film's equilibria with its two neighbouring solids. In rev-vdW-DF2's tests of this slab with Cl, CO and an adatom, a finer k-mesh than the energies' moved an energy of adsorption by up to 0.007 eV (0.4%), a wider cell (where the site was the same) by 0.01 eV (0.6%), and more held layers by 0.05 eV (2.7%), where the percentages are of those energies' mean size. The clean slab has no moment in rev-vdW-DF2, but r²SCAN+rVV10 has a magnetic state that is 1 meV an atom lower, which isn't used.", "method": "Plane-wave PAW DFT in our DFT code. rev-vdW-DF2 made the structures and vibrations, from starts that learned potentials proposed, and r²SCAN+rVV10, optB88-vdW and RPBE are single points on those structures. optB88-vdW is close kin to rev-vdW-DF2, so their agreement shows little, and RPBE has no dispersion, so it binds large fragments too weakly. A star marks what is adsorbed. Each fragment is alone in its cell on a clean face, where a film that grows is crowded and rough. Energies are electronic, with no zero-point energy unless they say so. The slab is Al32Ru32, with its lowest 32 atoms held, in a cell of 1.01 nm² by 22.5 Å, with a dipole correction. Its k-mesh is 2×2 shifted for structures and 3×3 for energies, which are extrapolated from a Gaussian smearing of 0.2 eV. Each energy had a search for lower electronic states. rev-vdW-DF2's also tested for a magnet, and the other methods have spin only where it found one. Wavenumbers are with the slab held still, so by the reduced mass the stretch of a bond to one of its atoms is too low, by up to about half where that atom is much the lighter. Reactants and products are each at their lowest found, and apart, from runs that aren't among those timed here. Atoms count as bonded within 1.22 times the sum of their covalent radii plus 0.1 Å, and hollows of different stacking aren't told apart.", "search": "The learned potential PET-MAD began 18 scans and 40 guesses with the bonds half made, and refined the lowest, which it also tried at 24 other places. Another learned potential climbed from 32 copies of the lowest tops. DFT tried 3 of the lowest paths, and a lower one may exist. Moves between sites and conformers are taken to be faster than the step. One calculator jumped between all these structures, which is the likely cause of any warning on its trajectory's energy.", "known_errors": ["Against 15 barriers of small molecules on Ru, Rh, Ir and NiAl, derived from measurements (three are those of functionals that match molecular beams, one of them RPBE), the mean absolute error was 0.41 eV (46% of the mean size) in rev-vdW-DF2, 0.50 (55%) in r²SCAN+rVV10, 0.35 (39%) in optB88-vdW and 0.16 (18%) in RPBE. On average rev-vdW-DF2 put the 7 from the gas 0.56 eV (77%) too low, the 5 splittings on the surface 0.29 eV (31%) too low and the 3 recombinations 0.28 eV (22%) too high. In rev-vdW-DF2, 29 differences between them of over 0.2 eV (0.87 on average) were 58% off, and 86% had the right sign. So rev-vdW-DF2 missed our pass mark (0.2 eV and 25%, with differences under 50% off and 85% right in sign). RPBE met it. Trends between faces are barely tested. No measured case had a halogen, a precursor or a large ligand, or was on Mo or a silicide.", "A random 162 steps were searched again on PET-MAD alone, about three times as hard and from another seed. In rev-vdW-DF2 its top was over 0.1 eV lower (about 14% of a typical barrier) in 24, and that much higher in 11. Only 10 of the lower ones were converged saddles that lead to the products, and those were at most 0.5 eV lower.", "As a test of the program alone, VASP made r²SCAN+rVV10 single points on the same structures for 1099 steps of smaller fragments without spin. Its barriers differed from our DFT code's by a mean 0.004 eV (0.6% of their mean size), and by at most 0.03."], "outcome": "The top is a saddle that was converged on DFT's forces, with a negative curvature along its mode. DFT relaxations from its two sides gave the structures before and after it. Those could stop at 0.05 eV/Å, so either may be a shelf and no true minimum.", "top_above_the_reactants_eV": {"rev-vdW-DF2": 0.41, "r²SCAN+rVV10": 0.29, "optB88-vdW": 0.53, "RPBE": 0.47, "range": "0.24 eV, 56% of their mean size (0.24 eV without RPBE)"}, "reaction_energy_eV": {"rev-vdW-DF2": -0.16, "r²SCAN+rVV10": -0.25, "optB88-vdW": -0.07, "RPBE": 0.04, "range": "0.29 eV, 223% of their mean size (0.18 eV without RPBE)", "signs": "differ, but only by RPBE's"}, "rates": {"about": "By transition-state theory, at kT/h over the highest in free energy of the top and the two sides, with no tunnelling, diffusion or count of equivalent paths. Where two fragments meet, a constant is per site, and is to be multiplied by both coverages. The adsorbate's atoms vibrate harmonically on a rigid slab, with imaginary modes and those under 50 cm⁻¹ raised to that, which understates the entropy of what is loosely bound.", "°C": [200, 300, 400], "forward": {"rev-vdW-DF2_zero_point_change_to_the_top_eV": -0.16, "rev-vdW-DF2_prefactor_over_the_top_at_300_°C_per_s": "3.5e+12", "log10_rate_constant_per_s": {"rev-vdW-DF2": [9.8, 10.3, 10.7], "r²SCAN+rVV10": [11.1, 11.4, 11.6], "optB88-vdW": [8.6, 9.3, 9.8], "RPBE": [9.2, 9.8, 10.2], "range": [2.5, 2.1, 1.8], "range_without_RPBE": [2.5, 2.1, 1.8]}}, "backward": {"rev-vdW-DF2_zero_point_change_to_the_top_eV": -0.02, "rev-vdW-DF2_prefactor_over_the_top_at_300_°C_per_s": "6.5e+12", "log10_rate_constant_per_s": {"rev-vdW-DF2": [7.0, 8.0, 8.8], "r²SCAN+rVV10": [7.2, 8.2, 8.9], "optB88-vdW": [6.7, 7.8, 8.5], "RPBE": [8.4, 9.2, 9.8], "range": [1.7, 1.4, 1.3], "range_without_RPBE": [0.5, 0.4, 0.4]}}}, "in_rev-vdW-DF2": {"apart": {"CH3C(O)CHC(CH2)O*": "C to 1 Al and 1 Ru; C to 1 Ru (×3); O to 1 Al; O to 2 Al and 1 Ru", "CH2C(O)CHC(CH2)O*": "C to 1 Ru (×5); O to 1 Al and 1 Ru; O to 2 Al", "H*": "H to 2 Ru"}, "along_the_path": {"before": {"eV_against_the_top_on_the_structures_mesh": -0.03, "parting_C9–H12_Å": 1.23, "bonded": "C to 2 Ru; H to 1 Ru (×2); C to 1 Al and 1 Ru (×2); O to 1 Al (×2); C to 1 Ru (×2)"}, "top": {"eV_against_the_top_on_the_structures_mesh": 0.0, "parting_C9–H12_Å": 1.42, "bonded": "C to 2 Ru; H to 1 Ru (×2); C to 1 Ru (×3); O to 1 Al (×2); C to 1 Al and 1 Ru"}, "after": {"eV_against_the_top_on_the_structures_mesh": -0.45, "parting_C9–H12_Å": 2.31, "bonded": "C to 2 Ru; H to 1 Ru; C to 1 Al and 1 Ru (×2); O to 1 Al (×2); C to 1 Ru (×2); H to 1 Al and 2 Ru"}}, "at_the_top": {"bonds_to_the_slab_Å": {"C1–Ru(s)": [2.27, 2.29], "H2–Ru(s)": [1.96], "C4–Ru(s)": [2.17], "O5–Al(s)": [1.86], "C6–Ru(s)": [2.22], "C8–Ru(s)": [2.32], "C8–Al(s)": [2.44], "C9–Ru(s)": [2.33], "H12–Ru(s)": [1.72], "O13–Al(s)": [1.84]}, "own_bonds_Å": {"C1–H2": 1.16, "C1–C4": 1.46, "C4–O5": 1.34, "C4–C6": 1.44, "C6–C8": 1.46, "C8–C9": 1.45, "C8–O13": 1.36}, "bader_charge_e": -1.78, "bader_charges_e": {"C1": -0.26, "C4": 0.56, "O5": -1.28, "C6": -0.1, "C8": 0.49, "C9": -0.1, "O13": -1.26}, "work_function_eV": {"clean": 4.91, "with_it": 4.39}, "d_band_centre_of_the_bonded_atoms_when_clean_eV": -0.83, "largest_move_of_a_slab_atom_Å": 0.27, "wavenumbers_cm-1": "690i 115 136 167 235 306 330 334 363 375 410 418 419 509 589 617 658 743 801 856 872 910 976 1042 1076 1079 1135 1236 1261 1301 1347 1405 1427 1694 2369 2998 3026 3043 3077", "structure_Å": "C1 0.00 0.00 1.86; H2 -0.95 -0.66 1.95; H3 0.81 -0.43 2.46; C4 -0.26 1.42 2.02; O5 -1.51 1.89 1.84; C6 0.95 2.19 2.19; H7 1.77 1.70 2.73; C8 1.09 3.64 2.02; C9 2.27 4.33 2.48; H10 2.94 3.75 3.12; H11 2.07 5.34 2.86; H12 3.17 4.80 1.49; O13 -0.05 4.33 1.71; Ru(s) -0.91 -1.03 0.03; Ru(s) 0.88 1.25 0.18; Al(s) -1.94 1.44 0.09; Al(s) -0.17 3.84 -0.07; Ru(s) 2.54 3.83 0.22"}}, "run_times": ["a search for a fragment's poses with the learned potential PET-MAD (77 atoms): 356 s on 16 vCPUs (AMD EPYC).", "a search for a step's saddles with the learned potential PET-MAD (77 atoms): 714 s on 16 vCPUs (AMD EPYC).", "rev-vdW-DF2 search for a saddle and its ends in our DFT code, with the learned potential PET-MAD choosing the steps (77 atoms): 550 s on 16 vCPUs (Intel Xeon).", "rev-vdW-DF2 relaxation of a slab in our DFT code (64 atoms): 22 s on 16 vCPUs (AMD EPYC).", "rev-vdW-DF2 single point on a slab in our DFT code, with a search for lower electronic states, 3 runs (64 to 77 atoms): 40 to 566 s each on 16 vCPUs (AMD EPYC, Intel Xeon).", "r²SCAN+rVV10 single point on a slab in our DFT code, with a search for lower electronic states, 2 runs (64 to 77 atoms): 60 to 236 s each on 16 vCPUs (AMD EPYC, Intel Xeon).", "optB88-vdW single point on a slab in our DFT code, with a search for lower electronic states, 2 runs (64 to 77 atoms): 61 to 76 s each on 16 vCPUs (Intel Xeon).", "RPBE single point on a slab in our DFT code, with a search for lower electronic states, 2 runs (64 to 77 atoms): 22 to 35 s each on 16 vCPUs (Intel Xeon).", "searches for saddles and their ends with a learned potential, and not DFT (77 atoms): 26 s on one shared H100.", "rev-vdW-DF2 force constants of an adsorbate by finite differences in our DFT code, 3 runs (77 atoms): 254 to 445 s each on 16 vCPUs (AMD EPYC, Intel Xeon)."]}